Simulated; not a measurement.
{"formula": "CoPt12In3", "space_group": "P4/mmm", "property": "magnetic ground state among collinear orders", "method": {"name": "r²SCAN", "program": "dft", "known_error": "On metals of V to Ni other than oxides and halides in our tests, it told rightly whether a magnet has a net moment or is an antiferromagnet in 82 of 96, made strong magnets' net moments 14% too large on average, and gave moments to 13 of 22 that have no magnetic order. Its competing phases and elements may have used any of our builds. Put on one zero, their energies agreed within 0.13 meV per atom in nine of ten, but about one magnetic run in fifty ended in another state."}, "notes": ["The moments are spins alone, and a site's is that within a sphere whose radius is about 0.4 of its atom's shortest bond.", "A label such as Pt1 counts that element's sites, in the structure's order.", "The values with spin–orbit coupling rest on a further run, with no atom moved and the spins started along c. All the others leave it out.", "The polarisation is averaged over about 0.1 eV.", "Moments that are too large can reverse the polarisation's sign, as they do in iron.", "r²SCAN puts the magnetic metals Cr, Fe and Co too low in energy beside many of their compounds, so one that has been made can seem unstable, most of all where that element is among its competing phases.", "In our tests r²SCAN made most magnetic metals' net moments too large, a few by over half. A weak moment can be several times too large, and even a large one may not be real."], "caution": "Some of these results are doubtful; see the notes after them.", "values": {"magnetic_order": "ferromagnetic", "kind_of_order_is_decided_in_this_method": false, "net_moment_μB_per_formula_unit": 3.55, "magnetisation_T": 0.16, "site_moments_μB": {"Co": 2.37, "Pt1": 0.23, "Pt2": 0.04, "Pt3": 0.07, "Pt4": 0.2, "Pt5": 0.04}, "spin_polarisation_at_fermi_level_percent": 0, "with_spin_orbit": {"sizes_of_spin_moments_μB": {"Co": 2.36, "Pt": {"from": 0.01, "to": 0.21}}, "net_spin_moment_μB_per_formula_unit": 3.24}, "without_it_on_the_same_k_points": {"sizes_of_spin_moments_μB": {"Co": 2.38, "Pt": {"from": 0.02, "to": 0.2}}, "net_spin_moment_μB_per_formula_unit": 3.32}, "list_of_orders": [{"order": "spins opposed in none of the Co–Co pairs at 3.98 Å and all at 15.93 Å", "energy_meV_per_magnetic_atom": -5.3}, {"order": "parallel spins", "energy_meV_per_magnetic_atom": 0}, {"order": "spins opposed in all of the Co–Co pairs at 3.98 Å and none at 15.93 Å", "energy_meV_per_magnetic_atom": 5.1}, {"order": "spins opposed in all of the Co–Co pairs at 3.98 Å and all at 15.93 Å", "energy_meV_per_magnetic_atom": 5.7}]}, "structure": {"cell": {"a": 3.979, "c": 15.926}, "sites": [["Co", "1a", 0, 0, 0], ["Pt", "1c", 0.5, 0.5, 0], ["Pt", "1d", 0.5, 0.5, 0.5], ["Pt", "2h", 0.5, 0.5, 0.2452], ["Pt", "4i", 0, 0.5, 0.1167], ["Pt", "4i", 0, 0.5, 0.3727], ["In", "1b", 0, 0, 0.5], ["In", "2g", 0, 0, 0.2456]], "relaxed_in": "r²SCAN", "starting_structure": "a calculated one from the Alexandria database"}, "ground_state": {"method": "r²SCAN", "program": "dft", "energy_above_hull_meV_per_atom": 8}, "notes_on_the_results": {"notes": ["By their coarse meshes of k-points, the list's energies can be several meV off.", "The magnetic order is undecided, since the lowest states are too close to rank with confidence. One of them has opposed spins and no net moment, and the values are for another.", "This is the lowest state found from eight collinear starts. The list's distances and energies, per Co, are from rougher runs with fewer k-points, on the structure relaxed from parallel spins. With the full k-points, and relaxed only where that promised a gain, the best other state lies 0.5 meV per Co higher. The list leaves out further states, from +38 up."]}}